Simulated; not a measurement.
{"formula": "CuSc2Se4", "space_group": "Fd-3m", "property": "plasma frequency and Fermi velocity", "method": {"name": "r²SCAN", "program": "The DFT code and BoltzTraP2 26.3.1", "known_error": "In our tests on 28 metals, its plasma frequencies missed the measured ones by 13% in the median and were mostly too high, most of all in the magnets Fe and FeSn, at 1.7 and 2.6 times the measured."}, "notes": ["BoltzTraP2 interpolated the bands from 72 irreducible k-points. The sums over the Fermi surface are at 300 K, without spin–orbit coupling. The plasma frequency is Drude's, unscreened. All electrons are taken to have one mean free path λ, which isn't calculated. Correlations that make electrons heavier are left out."], "structure": {"origin_choice": 2, "cell": {"a": 10.884}, "sites": [["Cu", "8a", 0.125, 0.125, 0.125], ["Sc", "16d", 0.5, 0.5, 0.5], ["Se", "32e", 0.2526, 0.2526, 0.2526]], "relaxed_in": "r²SCAN", "starting_structure": "a calculated one from the Open Quantum Materials Database"}, "values": {"plasma_frequency_eV": 2.69, "rms_fermi_velocity_1e5_m_per_s": 4.07, "resistivity_times_mean_free_path_1e-16_ohm_m2": 29.2}, "ground_state": {"method": "r²SCAN", "program": "dft", "energy_above_hull_meV_per_atom": 51, "magnetic_order": "none"}, "notes_on_the_results": {"notes": ["On their own k-mesh, these sums have 0.38 states per eV and atom at the Fermi level."]}, "run_times": {"this_property": ["r²SCAN single point with band energies, 2 runs (14 atoms, 5×5×5 k-mesh): 13 s (bands at 16 k-points) and 18 s (bands at 35 k-points) on 4 vCPUs (AMD EPYC).", "r²SCAN single point with band energies, 3 runs (14 atoms, 5×5×5 k-mesh): from 10 s (bands at 72 k-points) to 47 s (bands at 320 k-points) on 16 vCPUs, summing to 82 s.", "BoltzTraP2, band interpolation and Boltzmann transport, 3 runs (14 atoms, 5 bands): from 2 s (16 irreducible k-points) to 2 s (72 irreducible k-points) on 4 vCPUs (Intel Xeon), summing to 6 s.", "Together these used 24 vCPU-minutes."]}}